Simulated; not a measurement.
{"series": "the step X• + H₂ → X–H + H (X is the site's own atom), at the dangling bonds in a stack of SiO₂ on the polar faces of GaN", "what_changes": "the site", "about": "These values are gathered from the members' own records, and the series may have further members that aren't given here. A pair of members is compared in the methods that have both. The methods disagree on it if two put it in opposite orders, each by more than any stated margin, and it's otherwise too close to tell if one is within that margin. Signs are counted likewise. A percentage is null where the mean size is within the margin. Agreement between methods doesn't show that they're right.", "quantities": [{"quantity": "the barrier from the start, in eV", "methods_and_checks": ["Plane-wave PAW DFT, with waves that fade out about a cutoff of 510 eV and end at 561, the one k-point (¼, ¼, ¼) and 0.01 eV of Gaussian smearing. A learned potential proposed each route, and r²SCAN and HSE06 each relaxed its ends and its elastic band, unless a member's note says otherwise. The other hybrids are single points on HSE06's path, and the other functionals on r²SCAN's. Each member has its own lowest route, so the partner atoms can differ, as well as what the series changes. A route has a start and an end. Each is this route's own local minimum, with the reactants or the products side by side, and their lowest form can lie well under it. A site alone was relaxed once from the clean stack's structure, with no search for lower forms. Against 10 measured activation energies of H₂'s reaction with dangling bonds and of the H's loss, with zero-point terms, HSE06 was 0.35 eV off on average (16% of their size). That missed our marks, but beat predicting no change between like cases. The others' mean misses were: HISS 0.36 eV (17%), r²SCAN 0.39 eV (18%). At the Si and Ge of a channel, its barriers counted from H₂ in the gas were on average 0.33 eV too low (21%), and its energies to free an H atom 0.48 eV too high (18%). Some of the measured barriers count from H₂ dissolved in the oxide, which could move that first error by 0.1 eV (6%) either way. Those are all in Si, SiGe, SiC or SiO₂, and no other material's, passivant's or step's energy was checked."], "members": [{"member": "a dangling bond on Ga, backed by three N, at H155, 0.7 Å into the GaN from interface 1, the Ga face, (0001), of GaN under SiO₂", "note": "In HSE06 and r²SCAN the H that is given off ends bonded to Ga136, and not as a free atom. In HSE06 the path passes a well of at least 0.28 eV, so it is more than one step, and only one of its tops was climbed. In r²SCAN another route's start, with the reactants placed otherwise, lies 0.52 eV under this one's, so the barrier from there is that much higher.", "HSE06": 0.72, "HISS": 0.69, "LC-ωPBE": 0.62, "r²SCAN": 0.68, "r²SCAN+rVV10": 0.67, "RPBE": 0.81}, {"member": "a dangling bond on Ga, backed by three N, at H156, 0.7 Å into the GaN from interface 1, the Ga face, (0001), of GaN under SiO₂", "note": "In HSE06 and r²SCAN the H that is given off ends bonded to Ga136, and not as a free atom. In HSE06 the program warned that an end may lie above its minimum, which would make the barrier from it too low.", "HSE06": 0.93, "HISS": 0.91, "LC-ωPBE": 0.9, "r²SCAN": 0.81, "r²SCAN+rVV10": 0.82, "RPBE": 0.9}, {"member": "a dangling bond on N, backed by three Ga, at H173, 0.9 Å into the GaN from interface 2, the N face, (000-1), of GaN under SiO₂", "note": "In HSE06 and r²SCAN the top still has the start's bonds unstretched. They change between other images, where a top of their own wasn't climbed, and could be higher.", "HSE06": 1.09, "HISS": 1.04, "LC-ωPBE": 1.11, "r²SCAN": 1.11, "r²SCAN+rVV10": 1.11, "RPBE": 1.36}, {"member": "a dangling bond on N, backed by three Ga, at H174, 0.8 Å into the GaN from interface 2, the N face, (000-1), of GaN under SiO₂", "note": "In r²SCAN another route's start, with the reactants placed otherwise, lies 0.06 eV under this one's, so the barrier from there is that much higher.", "HSE06": 0.05, "HISS": 0.13, "LC-ωPBE": 0.12, "r²SCAN": 0.03, "r²SCAN+rVV10": 0.03, "RPBE": 0.0}, {"member": "a dangling bond on N, backed by three Ga, at H175, 0.8 Å into the GaN from interface 2, the N face, (000-1), of GaN under SiO₂", "note": "In HSE06 and r²SCAN the top still has the start's bonds unstretched. They change between other images, where a top of their own wasn't climbed, and could be higher.", "HSE06": 0.65, "HISS": 0.62, "LC-ωPBE": 0.67, "r²SCAN": 0.62, "r²SCAN+rVV10": 0.6, "RPBE": 0.89}, {"member": "a dangling bond on N, backed by three Ga, at H176, 1.0 Å into the GaN from interface 2, the N face, (000-1), of GaN under SiO₂", "note": "In r²SCAN another route's start, with the reactants placed otherwise, lies 0.75 eV under this one's, so the barrier from there is that much higher. In r²SCAN another route's end, with the products placed otherwise, lies 0.19 eV under this one's, so the barrier from there is that much higher.", "HSE06": 0.39, "HISS": 0.55, "LC-ωPBE": 0.5, "r²SCAN": 0.38, "r²SCAN+rVV10": 0.37, "RPBE": 0.28}], "agreement": {"margin": 0.05, "all methods": {"on_each_member's_sign": {"agree": 5, "disagree": 0, "too_close_to_tell": 1}, "on_each_pair's_order": {"agree": 13, "disagree": 1, "too_close_to_tell": 1}}, "HISS against HSE06": {"on_each_member's_sign": {"agree": 5, "disagree": 0, "too_close_to_tell": 1}, "on_each_pair's_order": {"agree": 15, "disagree": 0}, "mean_difference": 0.0183, "mean_absolute_difference_as_percent_of_the_mean_size": 9.7, "mean_absolute_difference_in_changes_between_members_as_percent_of_their_mean_size": 20.2}, "LC-ωPBE against HSE06": {"on_each_member's_sign": {"agree": 5, "disagree": 0, "too_close_to_tell": 1}, "on_each_pair's_order": {"agree": 14, "disagree": 0, "too_close_to_tell": 1}, "mean_difference": 0.015, "mean_absolute_difference_as_percent_of_the_mean_size": 9.1, "mean_absolute_difference_in_changes_between_members_as_percent_of_their_mean_size": 19.6}, "r²SCAN against HSE06": {"on_each_member's_sign": {"agree": 5, "disagree": 0, "too_close_to_tell": 1}, "on_each_pair's_order": {"agree": 15, "disagree": 0}, "mean_difference": -0.0333, "mean_absolute_difference_as_percent_of_the_mean_size": 6.3, "mean_absolute_difference_in_changes_between_members_as_percent_of_their_mean_size": 11.6}, "r²SCAN+rVV10 against HSE06": {"on_each_member's_sign": {"agree": 5, "disagree": 0, "too_close_to_tell": 1}, "on_each_pair's_order": {"agree": 15, "disagree": 0}, "mean_difference": -0.0383, "mean_absolute_difference_as_percent_of_the_mean_size": 7.0, "mean_absolute_difference_in_changes_between_members_as_percent_of_their_mean_size": 11.2}, "RPBE against HSE06": {"on_each_member's_sign": {"agree": 5, "disagree": 0, "too_close_to_tell": 1}, "on_each_pair's_order": {"agree": 13, "disagree": 1, "too_close_to_tell": 1}, "mean_difference": 0.0683, "mean_absolute_difference_as_percent_of_the_mean_size": 20.6, "mean_absolute_difference_in_changes_between_members_as_percent_of_their_mean_size": 41.9}}}, {"quantity": "the reverse barrier, in eV", "methods_and_checks": ["Plane-wave PAW DFT, with waves that fade out about a cutoff of 510 eV and end at 561, the one k-point (¼, ¼, ¼) and 0.01 eV of Gaussian smearing. A learned potential proposed each route, and r²SCAN and HSE06 each relaxed its ends and its elastic band, unless a member's note says otherwise. The other hybrids are single points on HSE06's path, and the other functionals on r²SCAN's. Each member has its own lowest route, so the partner atoms can differ, as well as what the series changes. A route has a start and an end. Each is this route's own local minimum, with the reactants or the products side by side, and their lowest form can lie well under it. A site alone was relaxed once from the clean stack's structure, with no search for lower forms. Against 10 measured activation energies of H₂'s reaction with dangling bonds and of the H's loss, with zero-point terms, HSE06 was 0.35 eV off on average (16% of their size). That missed our marks, but beat predicting no change between like cases. The others' mean misses were: HISS 0.36 eV (17%), r²SCAN 0.39 eV (18%). At the Si and Ge of a channel, its barriers counted from H₂ in the gas were on average 0.33 eV too low (21%), and its energies to free an H atom 0.48 eV too high (18%). Some of the measured barriers count from H₂ dissolved in the oxide, which could move that first error by 0.1 eV (6%) either way. Those are all in Si, SiGe, SiC or SiO₂, and no other material's, passivant's or step's energy was checked."], "members": [{"member": "a dangling bond on Ga, backed by three N, at H155, 0.7 Å into the GaN from interface 1, the Ga face, (0001), of GaN under SiO₂", "note": "In HSE06 and r²SCAN the H that is given off ends bonded to Ga136, and not as a free atom. In HSE06 the path passes a well of at least 0.28 eV, so it is more than one step, and only one of its tops was climbed. In r²SCAN another route's start, with the reactants placed otherwise, lies 0.52 eV under this one's, so the barrier from there is that much higher.", "HSE06": 0.58, "HISS": 0.75, "LC-ωPBE": 0.69, "r²SCAN": 0.64, "r²SCAN+rVV10": 0.62, "RPBE": 0.55}, {"member": "a dangling bond on Ga, backed by three N, at H156, 0.7 Å into the GaN from interface 1, the Ga face, (0001), of GaN under SiO₂", "note": "In HSE06 and r²SCAN the H that is given off ends bonded to Ga136, and not as a free atom. In HSE06 the program warned that an end may lie above its minimum, which would make the barrier from it too low.", "HSE06": 0.26, "HISS": 0.47, "LC-ωPBE": 0.46, "r²SCAN": 0.23, "r²SCAN+rVV10": 0.21, "RPBE": 0.02}, {"member": "a dangling bond on N, backed by three Ga, at H173, 0.9 Å into the GaN from interface 2, the N face, (000-1), of GaN under SiO₂", "note": "In HSE06 and r²SCAN the top still has the start's bonds unstretched. They change between other images, where a top of their own wasn't climbed, and could be higher.", "HSE06": 1.55, "HISS": 1.52, "LC-ωPBE": 1.67, "r²SCAN": 1.46, "r²SCAN+rVV10": 1.49, "RPBE": 1.57}, {"member": "a dangling bond on N, backed by three Ga, at H174, 0.8 Å into the GaN from interface 2, the N face, (000-1), of GaN under SiO₂", "note": "In r²SCAN another route's start, with the reactants placed otherwise, lies 0.06 eV under this one's, so the barrier from there is that much higher.", "HSE06": 0.76, "HISS": 0.86, "LC-ωPBE": 0.95, "r²SCAN": 0.65, "r²SCAN+rVV10": 0.67, "RPBE": 0.55}, {"member": "a dangling bond on N, backed by three Ga, at H175, 0.8 Å into the GaN from interface 2, the N face, (000-1), of GaN under SiO₂", "note": "In HSE06 and r²SCAN the top still has the start's bonds unstretched. They change between other images, where a top of their own wasn't climbed, and could be higher.", "HSE06": 1.12, "HISS": 1.1, "LC-ωPBE": 1.23, "r²SCAN": 0.94, "r²SCAN+rVV10": 0.95, "RPBE": 1.07}, {"member": "a dangling bond on N, backed by three Ga, at H176, 1.0 Å into the GaN from interface 2, the N face, (000-1), of GaN under SiO₂", "note": "In r²SCAN another route's start, with the reactants placed otherwise, lies 0.75 eV under this one's, so the barrier from there is that much higher. In r²SCAN another route's end, with the products placed otherwise, lies 0.19 eV under this one's, so the barrier from there is that much higher.", "HSE06": 1.03, "HISS": 1.17, "LC-ωPBE": 1.22, "r²SCAN": 0.91, "r²SCAN+rVV10": 0.92, "RPBE": 0.74}], "agreement": {"margin": 0.05, "all methods": {"on_each_member's_sign": {"agree": 5, "disagree": 0, "too_close_to_tell": 1}, "on_each_pair's_order": {"agree": 13, "disagree": 1, "too_close_to_tell": 1}}, "HISS against HSE06": {"on_each_member's_sign": {"agree": 6, "disagree": 0}, "on_each_pair's_order": {"agree": 14, "disagree": 1}, "mean_difference": 0.095, "mean_absolute_difference_as_percent_of_the_mean_size": 12.6, "mean_absolute_difference_in_changes_between_members_as_percent_of_their_mean_size": 21.7}, "LC-ωPBE against HSE06": {"on_each_member's_sign": {"agree": 6, "disagree": 0}, "on_each_pair's_order": {"agree": 14, "disagree": 0, "too_close_to_tell": 1}, "mean_difference": 0.153, "mean_absolute_difference_as_percent_of_the_mean_size": 17.4, "mean_absolute_difference_in_changes_between_members_as_percent_of_their_mean_size": 9.1}, "r²SCAN against HSE06": {"on_each_member's_sign": {"agree": 6, "disagree": 0}, "on_each_pair's_order": {"agree": 13, "disagree": 0, "too_close_to_tell": 2}, "mean_difference": -0.0783, "mean_absolute_difference_as_percent_of_the_mean_size": 11.1, "mean_absolute_difference_in_changes_between_members_as_percent_of_their_mean_size": 17.9}, "r²SCAN+rVV10 against HSE06": {"on_each_member's_sign": {"agree": 6, "disagree": 0}, "on_each_pair's_order": {"agree": 13, "disagree": 0, "too_close_to_tell": 2}, "mean_difference": -0.0733, "mean_absolute_difference_as_percent_of_the_mean_size": 9.8, "mean_absolute_difference_in_changes_between_members_as_percent_of_their_mean_size": 15.1}, "RPBE against HSE06": {"on_each_member's_sign": {"agree": 5, "disagree": 0, "too_close_to_tell": 1}, "on_each_pair's_order": {"agree": 14, "disagree": 0, "too_close_to_tell": 1}, "mean_difference": -0.133, "mean_absolute_difference_as_percent_of_the_mean_size": 15.8, "mean_absolute_difference_in_changes_between_members_as_percent_of_their_mean_size": 28.1}}}, {"quantity": "the reaction energy, in eV", "methods_and_checks": ["Plane-wave PAW DFT, with waves that fade out about a cutoff of 510 eV and end at 561, the one k-point (¼, ¼, ¼) and 0.01 eV of Gaussian smearing. A learned potential proposed each route, and r²SCAN and HSE06 each relaxed its ends and its elastic band, unless a member's note says otherwise. The other hybrids are single points on HSE06's path, and the other functionals on r²SCAN's. Each member has its own lowest route, so the partner atoms can differ, as well as what the series changes. A route has a start and an end. Each is this route's own local minimum, with the reactants or the products side by side, and their lowest form can lie well under it. A site alone was relaxed once from the clean stack's structure, with no search for lower forms. Against 10 measured activation energies of H₂'s reaction with dangling bonds and of the H's loss, with zero-point terms, HSE06 was 0.35 eV off on average (16% of their size). That missed our marks, but beat predicting no change between like cases. The others' mean misses were: HISS 0.36 eV (17%), r²SCAN 0.39 eV (18%). At the Si and Ge of a channel, its barriers counted from H₂ in the gas were on average 0.33 eV too low (21%), and its energies to free an H atom 0.48 eV too high (18%). Some of the measured barriers count from H₂ dissolved in the oxide, which could move that first error by 0.1 eV (6%) either way. Those are all in Si, SiGe, SiC or SiO₂, and no other material's, passivant's or step's energy was checked."], "members": [{"member": "a dangling bond on Ga, backed by three N, at H155, 0.7 Å into the GaN from interface 1, the Ga face, (0001), of GaN under SiO₂", "note": "In HSE06 and r²SCAN the H that is given off ends bonded to Ga136, and not as a free atom. In HSE06 the path passes a well of at least 0.28 eV, so it is more than one step, and only one of its tops was climbed. In r²SCAN another route's start, with the reactants placed otherwise, lies 0.52 eV under this one's, so the barrier from there is that much higher.", "HSE06": 0.14, "HISS": -0.07, "LC-ωPBE": -0.07, "r²SCAN": 0.04, "r²SCAN+rVV10": 0.06, "RPBE": 0.26}, {"member": "a dangling bond on Ga, backed by three N, at H156, 0.7 Å into the GaN from interface 1, the Ga face, (0001), of GaN under SiO₂", "note": "In HSE06 and r²SCAN the H that is given off ends bonded to Ga136, and not as a free atom. In HSE06 the program warned that an end may lie above its minimum, which would make the barrier from it too low.", "HSE06": 0.67, "HISS": 0.45, "LC-ωPBE": 0.44, "r²SCAN": 0.59, "r²SCAN+rVV10": 0.61, "RPBE": 0.88}, {"member": "a dangling bond on N, backed by three Ga, at H173, 0.9 Å into the GaN from interface 2, the N face, (000-1), of GaN under SiO₂", "note": "In HSE06 and r²SCAN the top still has the start's bonds unstretched. They change between other images, where a top of their own wasn't climbed, and could be higher.", "HSE06": -0.46, "HISS": -0.48, "LC-ωPBE": -0.56, "r²SCAN": -0.35, "r²SCAN+rVV10": -0.38, "RPBE": -0.21}, {"member": "a dangling bond on N, backed by three Ga, at H174, 0.8 Å into the GaN from interface 2, the N face, (000-1), of GaN under SiO₂", "note": "In r²SCAN another route's start, with the reactants placed otherwise, lies 0.06 eV under this one's, so the barrier from there is that much higher.", "HSE06": -0.71, "HISS": -0.72, "LC-ωPBE": -0.83, "r²SCAN": -0.62, "r²SCAN+rVV10": -0.64, "RPBE": -0.55}, {"member": "a dangling bond on N, backed by three Ga, at H175, 0.8 Å into the GaN from interface 2, the N face, (000-1), of GaN under SiO₂", "note": "In HSE06 and r²SCAN the top still has the start's bonds unstretched. They change between other images, where a top of their own wasn't climbed, and could be higher.", "HSE06": -0.46, "HISS": -0.49, "LC-ωPBE": -0.57, "r²SCAN": -0.31, "r²SCAN+rVV10": -0.35, "RPBE": -0.18}, {"member": "a dangling bond on N, backed by three Ga, at H176, 1.0 Å into the GaN from interface 2, the N face, (000-1), of GaN under SiO₂", "note": "In r²SCAN another route's start, with the reactants placed otherwise, lies 0.75 eV under this one's, so the barrier from there is that much higher. In r²SCAN another route's end, with the products placed otherwise, lies 0.19 eV under this one's, so the barrier from there is that much higher.", "HSE06": -0.63, "HISS": -0.63, "LC-ωPBE": -0.72, "r²SCAN": -0.54, "r²SCAN+rVV10": -0.55, "RPBE": -0.45}], "agreement": {"margin": 0.05, "all methods": {"on_each_member's_sign": {"agree": 5, "disagree": 1}, "on_each_pair's_order": {"agree": 14, "disagree": 0, "too_close_to_tell": 1}}, "HISS against HSE06": {"on_each_member's_sign": {"agree": 5, "disagree": 1}, "on_each_pair's_order": {"agree": 14, "disagree": 0, "too_close_to_tell": 1}, "mean_difference": -0.0817, "mean_absolute_difference_as_percent_of_the_mean_size": 16.0, "mean_absolute_difference_in_changes_between_members_as_percent_of_their_mean_size": 18.6}, "LC-ωPBE against HSE06": {"on_each_member's_sign": {"agree": 5, "disagree": 1}, "on_each_pair's_order": {"agree": 14, "disagree": 0, "too_close_to_tell": 1}, "mean_difference": -0.143, "mean_absolute_difference_as_percent_of_the_mean_size": 28.0, "mean_absolute_difference_in_changes_between_members_as_percent_of_their_mean_size": 11.3}, "r²SCAN against HSE06": {"on_each_member's_sign": {"agree": 5, "disagree": 0, "too_close_to_tell": 1}, "on_each_pair's_order": {"agree": 14, "disagree": 0, "too_close_to_tell": 1}, "mean_difference": 0.0433, "mean_absolute_difference_as_percent_of_the_mean_size": 20.2, "mean_absolute_difference_in_changes_between_members_as_percent_of_their_mean_size": 19.8}, "r²SCAN+rVV10 against HSE06": {"on_each_member's_sign": {"agree": 6, "disagree": 0}, "on_each_pair's_order": {"agree": 14, "disagree": 0, "too_close_to_tell": 1}, "mean_difference": 0.0333, "mean_absolute_difference_as_percent_of_the_mean_size": 15.6, "mean_absolute_difference_in_changes_between_members_as_percent_of_their_mean_size": 15.0}, "RPBE against HSE06": {"on_each_member's_sign": {"agree": 6, "disagree": 0}, "on_each_pair's_order": {"agree": 14, "disagree": 0, "too_close_to_tell": 1}, "mean_difference": 0.2, "mean_absolute_difference_as_percent_of_the_mean_size": 39.1, "mean_absolute_difference_in_changes_between_members_as_percent_of_their_mean_size": 11.9}}}, {"quantity": "the top's height over the separated reactants, with the site neutral, any molecule in the gas and any carrier at the band edge of GaN, in eV", "methods_and_checks": ["Plane-wave PAW DFT, with waves that fade out about a cutoff of 510 eV and end at 561, the one k-point (¼, ¼, ¼) and 0.01 eV of Gaussian smearing. A learned potential proposed each route, and r²SCAN and HSE06 each relaxed its ends and its elastic band, unless a member's note says otherwise. The other hybrids are single points on HSE06's path, and the other functionals on r²SCAN's. Each member has its own lowest route, so the partner atoms can differ, as well as what the series changes. A route has a start and an end. Each is this route's own local minimum, with the reactants or the products side by side, and their lowest form can lie well under it. A site alone was relaxed once from the clean stack's structure, with no search for lower forms. Against 10 measured activation energies of H₂'s reaction with dangling bonds and of the H's loss, with zero-point terms, HSE06 was 0.35 eV off on average (16% of their size). That missed our marks, but beat predicting no change between like cases. The others' mean misses were: HISS 0.36 eV (17%), r²SCAN 0.39 eV (18%). At the Si and Ge of a channel, its barriers counted from H₂ in the gas were on average 0.33 eV too low (21%), and its energies to free an H atom 0.48 eV too high (18%). Some of the measured barriers count from H₂ dissolved in the oxide, which could move that first error by 0.1 eV (6%) either way. Those are all in Si, SiGe, SiC or SiO₂, and no other material's, passivant's or step's energy was checked."], "members": [{"member": "a dangling bond on Ga, backed by three N, at H155, 0.7 Å into the GaN from interface 1, the Ga face, (0001), of GaN under SiO₂", "note": "In HSE06 and r²SCAN the H that is given off ends bonded to Ga136, and not as a free atom. In HSE06 the path passes a well of at least 0.28 eV, so it is more than one step, and only one of its tops was climbed. In r²SCAN another route's start, with the reactants placed otherwise, lies 0.52 eV under this one's, so the barrier from there is that much higher.", "HSE06": 1.27, "HISS": 1.19, "LC-ωPBE": 1.15, "r²SCAN": 1.17, "r²SCAN+rVV10": 1.06, "RPBE": 1.68}, {"member": "a dangling bond on Ga, backed by three N, at H156, 0.7 Å into the GaN from interface 1, the Ga face, (0001), of GaN under SiO₂", "note": "In HSE06 and r²SCAN the H that is given off ends bonded to Ga136, and not as a free atom. In HSE06 the program warned that an end may lie above its minimum, which would make the barrier from it too low.", "HSE06": 1.0, "HISS": 0.94, "LC-ωPBE": 0.96, "r²SCAN": 0.8, "r²SCAN+rVV10": 0.7, "RPBE": 1.2}, {"member": "a dangling bond on N, backed by three Ga, at H173, 0.9 Å into the GaN from interface 2, the N face, (000-1), of GaN under SiO₂", "note": "In HSE06 and r²SCAN the top still has the start's bonds unstretched. They change between other images, where a top of their own wasn't climbed, and could be higher.", "HSE06": 1.12, "HISS": 1.05, "LC-ωPBE": 1.16, "r²SCAN": 1.1, "r²SCAN+rVV10": 1.0, "RPBE": 1.55}, {"member": "a dangling bond on N, backed by three Ga, at H174, 0.8 Å into the GaN from interface 2, the N face, (000-1), of GaN under SiO₂", "note": "In r²SCAN another route's start, with the reactants placed otherwise, lies 0.06 eV under this one's, so the barrier from there is that much higher.", "HSE06": 0.71, "HISS": 0.71, "LC-ωPBE": 0.75, "r²SCAN": 0.62, "r²SCAN+rVV10": 0.5, "RPBE": 1.09}, {"member": "a dangling bond on N, backed by three Ga, at H175, 0.8 Å into the GaN from interface 2, the N face, (000-1), of GaN under SiO₂", "note": "In HSE06 and r²SCAN the top still has the start's bonds unstretched. They change between other images, where a top of their own wasn't climbed, and could be higher.", "HSE06": 0.66, "HISS": 0.61, "LC-ωPBE": 0.69, "r²SCAN": 0.6, "r²SCAN+rVV10": 0.49, "RPBE": 0.98}, {"member": "a dangling bond on N, backed by three Ga, at H176, 1.0 Å into the GaN from interface 2, the N face, (000-1), of GaN under SiO₂", "note": "In r²SCAN another route's start, with the reactants placed otherwise, lies 0.75 eV under this one's, so the barrier from there is that much higher. In r²SCAN another route's end, with the products placed otherwise, lies 0.19 eV under this one's, so the barrier from there is that much higher.", "HSE06": 1.19, "HISS": 1.3, "LC-ωPBE": 1.31, "r²SCAN": 1.09, "r²SCAN+rVV10": 0.98, "RPBE": 1.36}], "agreement": {"margin": 0.05, "all methods": {"on_each_member's_sign": {"agree": 6, "disagree": 0}, "on_each_pair's_order": {"agree": 11, "disagree": 2, "too_close_to_tell": 2}}, "HISS against HSE06": {"on_each_member's_sign": {"agree": 6, "disagree": 0}, "on_each_pair's_order": {"agree": 13, "disagree": 1, "too_close_to_tell": 1}, "mean_difference": -0.025, "mean_absolute_difference_as_percent_of_the_mean_size": 6.2, "mean_absolute_difference_in_changes_between_members_as_percent_of_their_mean_size": 25.4}, "LC-ωPBE against HSE06": {"on_each_member's_sign": {"agree": 6, "disagree": 0}, "on_each_pair's_order": {"agree": 12, "disagree": 1, "too_close_to_tell": 2}, "mean_difference": 0.0117, "mean_absolute_difference_as_percent_of_the_mean_size": 6.6, "mean_absolute_difference_in_changes_between_members_as_percent_of_their_mean_size": 31.5}, "r²SCAN against HSE06": {"on_each_member's_sign": {"agree": 6, "disagree": 0}, "on_each_pair's_order": {"agree": 13, "disagree": 0, "too_close_to_tell": 2}, "mean_difference": -0.095, "mean_absolute_difference_as_percent_of_the_mean_size": 9.6, "mean_absolute_difference_in_changes_between_members_as_percent_of_their_mean_size": 22.3}, "r²SCAN+rVV10 against HSE06": {"on_each_member's_sign": {"agree": 6, "disagree": 0}, "on_each_pair's_order": {"agree": 13, "disagree": 0, "too_close_to_tell": 2}, "mean_difference": -0.203, "mean_absolute_difference_as_percent_of_the_mean_size": 20.5, "mean_absolute_difference_in_changes_between_members_as_percent_of_their_mean_size": 22.1}, "RPBE against HSE06": {"on_each_member's_sign": {"agree": 6, "disagree": 0}, "on_each_pair's_order": {"agree": 13, "disagree": 1, "too_close_to_tell": 1}, "mean_difference": 0.318, "mean_absolute_difference_as_percent_of_the_mean_size": 32.1, "mean_absolute_difference_in_changes_between_members_as_percent_of_their_mean_size": 43.2}}}, {"quantity": "the reaction energy between the separated reactants and products, in eV", "methods_and_checks": ["Plane-wave PAW DFT, with waves that fade out about a cutoff of 510 eV and end at 561, the one k-point (¼, ¼, ¼) and 0.01 eV of Gaussian smearing. A learned potential proposed each route, and r²SCAN and HSE06 each relaxed its ends and its elastic band, unless a member's note says otherwise. The other hybrids are single points on HSE06's path, and the other functionals on r²SCAN's. Each member has its own lowest route, so the partner atoms can differ, as well as what the series changes. A route has a start and an end. Each is this route's own local minimum, with the reactants or the products side by side, and their lowest form can lie well under it. A site alone was relaxed once from the clean stack's structure, with no search for lower forms. Against 10 measured activation energies of H₂'s reaction with dangling bonds and of the H's loss, with zero-point terms, HSE06 was 0.35 eV off on average (16% of their size). That missed our marks, but beat predicting no change between like cases. The others' mean misses were: HISS 0.36 eV (17%), r²SCAN 0.39 eV (18%). At the Si and Ge of a channel, its barriers counted from H₂ in the gas were on average 0.33 eV too low (21%), and its energies to free an H atom 0.48 eV too high (18%). Some of the measured barriers count from H₂ dissolved in the oxide, which could move that first error by 0.1 eV (6%) either way. Those are all in Si, SiGe, SiC or SiO₂, and no other material's, passivant's or step's energy was checked."], "members": [{"member": "a dangling bond on Ga, backed by three N, at H155, 0.7 Å into the GaN from interface 1, the Ga face, (0001), of GaN under SiO₂", "note": "In HSE06 and r²SCAN the H that is given off ends bonded to Ga136, and not as a free atom. In HSE06 the path passes a well of at least 0.28 eV, so it is more than one step, and only one of its tops was climbed. In r²SCAN another route's start, with the reactants placed otherwise, lies 0.52 eV under this one's, so the barrier from there is that much higher.", "HSE06": 1.19, "HISS": 1.06, "LC-ωPBE": 1.0, "r²SCAN": 1.28, "r²SCAN+rVV10": 1.25, "RPBE": 1.53}, {"member": "a dangling bond on Ga, backed by three N, at H156, 0.7 Å into the GaN from interface 1, the Ga face, (0001), of GaN under SiO₂", "note": "In HSE06 and r²SCAN the H that is given off ends bonded to Ga136, and not as a free atom. In HSE06 the program warned that an end may lie above its minimum, which would make the barrier from it too low.", "HSE06": 1.24, "HISS": 1.1, "LC-ωPBE": 1.04, "r²SCAN": 1.33, "r²SCAN+rVV10": 1.3, "RPBE": 1.58}, {"member": "a dangling bond on N, backed by three Ga, at H173, 0.9 Å into the GaN from interface 2, the N face, (000-1), of GaN under SiO₂", "note": "In HSE06 and r²SCAN the top still has the start's bonds unstretched. They change between other images, where a top of their own wasn't climbed, and could be higher.", "HSE06": -0.44, "HISS": -0.48, "LC-ωPBE": -0.54, "r²SCAN": -0.25, "r²SCAN+rVV10": -0.3, "RPBE": -0.12}, {"member": "a dangling bond on N, backed by three Ga, at H174, 0.8 Å into the GaN from interface 2, the N face, (000-1), of GaN under SiO₂", "note": "In r²SCAN another route's start, with the reactants placed otherwise, lies 0.06 eV under this one's, so the barrier from there is that much higher.", "HSE06": -0.38, "HISS": -0.42, "LC-ωPBE": -0.48, "r²SCAN": -0.18, "r²SCAN+rVV10": -0.23, "RPBE": -0.03}, {"member": "a dangling bond on N, backed by three Ga, at H175, 0.8 Å into the GaN from interface 2, the N face, (000-1), of GaN under SiO₂", "note": "In HSE06 and r²SCAN the top still has the start's bonds unstretched. They change between other images, where a top of their own wasn't climbed, and could be higher.", "HSE06": -0.47, "HISS": -0.5, "LC-ωPBE": -0.57, "r²SCAN": -0.27, "r²SCAN+rVV10": -0.31, "RPBE": -0.15}, {"member": "a dangling bond on N, backed by three Ga, at H176, 1.0 Å into the GaN from interface 2, the N face, (000-1), of GaN under SiO₂", "note": "In r²SCAN another route's start, with the reactants placed otherwise, lies 0.75 eV under this one's, so the barrier from there is that much higher. In r²SCAN another route's end, with the products placed otherwise, lies 0.19 eV under this one's, so the barrier from there is that much higher.", "HSE06": -0.15, "HISS": -0.2, "LC-ωPBE": -0.25, "r²SCAN": 0.06, "r²SCAN+rVV10": 0.03, "RPBE": 0.21}], "agreement": {"margin": 0.05, "all methods": {"on_each_member's_sign": {"agree": 4, "disagree": 1, "too_close_to_tell": 1}, "on_each_pair's_order": {"agree": 13, "disagree": 0, "too_close_to_tell": 2}}, "HISS against HSE06": {"on_each_member's_sign": {"agree": 6, "disagree": 0}, "on_each_pair's_order": {"agree": 13, "disagree": 0, "too_close_to_tell": 2}, "mean_difference": -0.0717, "mean_absolute_difference_as_percent_of_the_mean_size": 11.1, "mean_absolute_difference_in_changes_between_members_as_percent_of_their_mean_size": 6.1}, "LC-ωPBE against HSE06": {"on_each_member's_sign": {"agree": 6, "disagree": 0}, "on_each_pair's_order": {"agree": 13, "disagree": 0, "too_close_to_tell": 2}, "mean_difference": -0.132, "mean_absolute_difference_as_percent_of_the_mean_size": 20.4, "mean_absolute_difference_in_changes_between_members_as_percent_of_their_mean_size": 5.6}, "r²SCAN against HSE06": {"on_each_member's_sign": {"agree": 5, "disagree": 1}, "on_each_pair's_order": {"agree": 13, "disagree": 0, "too_close_to_tell": 2}, "mean_difference": 0.163, "mean_absolute_difference_as_percent_of_the_mean_size": 25.3, "mean_absolute_difference_in_changes_between_members_as_percent_of_their_mean_size": 6.9}, "r²SCAN+rVV10 against HSE06": {"on_each_member's_sign": {"agree": 5, "disagree": 0, "too_close_to_tell": 1}, "on_each_pair's_order": {"agree": 13, "disagree": 0, "too_close_to_tell": 2}, "mean_difference": 0.125, "mean_absolute_difference_as_percent_of_the_mean_size": 19.4, "mean_absolute_difference_in_changes_between_members_as_percent_of_their_mean_size": 6.7}, "RPBE against HSE06": {"on_each_member's_sign": {"agree": 4, "disagree": 1, "too_close_to_tell": 1}, "on_each_pair's_order": {"agree": 13, "disagree": 0, "too_close_to_tell": 2}, "mean_difference": 0.338, "mean_absolute_difference_as_percent_of_the_mean_size": 52.5, "mean_absolute_difference_in_changes_between_members_as_percent_of_their_mean_size": 2.1}}}]}